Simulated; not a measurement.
{"formula": "WMoS4", "space_group": "P-6m2", "property": "second-order optical susceptibility", "method": {"name": "r²SCAN perturbation theory to third order, for the electrons at low frequency with the ions held, on the structure from r²SCAN+rVV10", "program": "Our DFT code, with our own scripts for the figures over directions", "known_error": "In our tests on CdTe, ZnGeP₂, GaAs and ZnO, whose gaps in r²SCAN are under 1.5 eV, the largest entries were 1.2, 1.2, 1.35 and 3.2 times those measured with infrared light (ZnO's by Zu et al., arXiv:2304.14532), and a smaller entry was far rougher."}, "notes": ["The response has local fields but no excitons, and keeps r²SCAN's own gap, which is about 1.2 eV on its k-mesh, though a mesh can miss the band edges.", "d is half of χ⁽²⁾, in Voigt's notation with x along a and z along c. Symmetry, and Kleinman's at low frequency, gives the entries that aren't listed, and all change sign in the inverted crystal.", "A powder's d is Kurtz and Perry's root mean square over orientations, which ignores phase matching. The largest d is a size, without its sign.", "A direction in square brackets is a lattice vector's.", "The values leave out spin–orbit coupling."], "caution": "The crystal's structure or ground state is in some doubt; see the notes after the results.", "structure": {"cell": {"a": 3.171, "c": 12.464}, "sites": [["W", "1a", 0, 0, 0], ["Mo", "1d", "1/3", "2/3", 0.5], ["S", "2g", 0, 0, 0.3751], ["S", "2h", "1/3", "2/3", 0.1253]], "relaxed_in": "r²SCAN+rVV10", "starting_structure": "a calculated one from the Alexandria database"}, "values": {"powder_d_pm_per_V": 6.94, "largest_d_with_pump_and_harmonic_polarised_alike_pm_per_V": 10.1, "light_polarised_for_that_d": "along [1 −1 0]", "d_pm_per_V": {"d22": -10.1}, "refractive_indices_for_light_polarised": {"across c": 3.731, "along c": 2.367}, "miller_ratio_pm_per_V": 0.007}, "ground_state": {"method": "r²SCAN+rVV10", "program": "our DFT code", "energy_above_hull_meV_per_atom": 0, "magnetic_order": "none"}, "repeats": [{"of": "the static χ⁽²⁾", "report": ["Static χ⁽²⁾: not repeated. The semilocal gap is under 1.8 eV, which is too narrow for the k-points that we allow in ABINIT."]}], "notes_on_the_results": {"notes": ["Miller's ratio is the powder's d over the cube of the mean linear susceptibility. The run bounds its own numerical error at 0.04 pm/V in an entry of d.", "The remaining notes are on the crystal's structure and ground state.", "The crystal's relaxation began in space group P3m1 with 6 atoms in the primitive cell, and ended within 0.03 Å of the higher symmetry of space group P-6m2.", "At its size, the gap in r²SCAN+rVV10 is typically 20 to 40% too narrow, by our tests, and can be under half the real one."]}, "run_times": {"this_property": ["Our DFT code, r²SCAN DFPT Raman tensors and χ⁽²⁾ with their ground state (6 atoms, 98 k-points, 432-point k-mesh for the density and further k-points of its own for the field's response): 37 s on 16 vCPUs (AMD EPYC)."]}}